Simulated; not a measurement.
{"formula": "Bi2ZnO4", "space_group": "C2/m", "property": "Seebeck coefficient against doping and temperature", "of": {"carriers": "holes"}, "method": {"name": "Boltzmann equation at a constant relaxation time, on HSE06's bands with spin–orbit coupling, as our own script fitted them to its levels and r²SCAN's", "program": "The DFT code and BoltzTraP2 26.3.1", "known_error": "In our only tests with gaps over 1 eV in r²SCAN, on three oxides and TiCoSb, whose gaps reach 2.2 eV, it fell short of all 14 measured coefficients, typically by a third."}, "notes": ["BoltzTraP2 interpolated the bands from 331 k-points that symmetry leaves distinct, and misses further points near the edges by about 1 meV.", "Each mass is that of one parabolic band with as many holes and the same conductivity or Seebeck coefficient.", "The values without an axis are for grains of all orientations side by side. In so low a symmetry the axes are the conductivity's principal ones, which are found anew at each doping and temperature.", "While one sign of carrier conducts, the coefficient depends on how the relaxation time changes with energy, and not on its length. The second set of values has scattering in proportion to the density of states, which in doped crystals missed measurements by more, nearly always falling short, and sometimes had the wrong sign.", "Doping only moves the Fermi level in the static crystal's bands, which is crude at 10²¹ per cm³. Phonon drag and polarons are left out, and whether the crystal can be so doped or so heated isn't calculated.", "The remaining notes are on the crystal's structure and ground state.", "The gap of an oxide of Zn, Cd, In or tetravalent Sn in r²SCAN is often half the real one."], "caution": "The crystal's structure or ground state is in some doubt; see the notes after the results.", "values": {"net_doping_per_cm3": [1e+18, 1e+19, 1e+20, 1e+21], "seebeck_coefficient_microvolt_per_K": {"300 K": [504, 308, 136, 58], "600 K": [615, 418, 232, 112], "900 K": [699, 501, 310, 160]}, "seebeck_coefficient_with_scattering_by_density_of_states_microvolt_per_K": {"300 K": [444, 251, 86, -10], "600 K": [538, 340, 154, 14], "900 K": [599, 402, 209, 48]}, "seebeck_coefficient_by_axis_microvolt_per_K": {"best conducting": {"300 K": [505, 309, 137, 65], "600 K": [620, 423, 238, 121], "900 K": [707, 510, 318, 166]}, "second": {"300 K": [502, 306, 136, 55], "600 K": [614, 417, 232, 104], "900 K": [695, 497, 306, 149]}, "third": {"300 K": [505, 309, 133, 49], "600 K": [608, 410, 223, 107], "900 K": [690, 493, 302, 162]}}, "conductivity_over_relaxation_time_1e18_per_ohm_m_s": {"300 K": [0.025, 0.25, 2.3, 18], "600 K": [0.022, 0.22, 2.1, 16], "900 K": [0.018, 0.18, 1.8, 14]}, "conductivity_over_relaxation_time_by_axis_1e18_per_ohm_m_s": {"best conducting": {"300 K": [0.03, 0.29, 2.8, 23], "600 K": [0.026, 0.26, 2.5, 21], "900 K": [0.023, 0.23, 2.2, 19]}, "second": {"300 K": [0.027, 0.27, 2.5, 20], "600 K": [0.023, 0.23, 2.2, 18], "900 K": [0.019, 0.19, 1.8, 15]}, "third": {"300 K": [0.018, 0.18, 1.7, 11], "600 K": [0.016, 0.16, 1.5, 10], "900 K": [0.013, 0.12, 1.2, 9.2]}}, "fermi_level_below_the_valence_band_top_eV": {"300 K": [-0.09, -0.02, 0.06, 0.25], "600 K": [-0.24, -0.11, 0.02, 0.22], "900 K": [-0.42, -0.24, -0.05, 0.17]}, "conductivity_mass_in_electron_masses": {"300 K": [1.1, 1.1, 1.2, 1.6], "600 K": [1.3, 1.3, 1.4, 1.7], "900 K": [1.6, 1.6, 1.6, 2.0]}, "seebeck_mass_in_electron_masses": {"300 K": [1.1, 1.1, 1.1, 2.0], "600 K": [1.3, 1.3, 1.4, 2.1], "900 K": [1.6, 1.6, 1.7, 2.2]}, "highest_power_factor_over_relaxation_time_1e10_W_per_m_K2_s": {"300 K": 6.0, "600 K": 20, "900 K": 37}, "doping_at_that_power_factor_per_cm3": {"300 K": 1e+21, "600 K": 1e+21, "900 K": 1e+21}, "seebeck_coefficient_at_that_power_factor_microvolt_per_K": {"300 K": 58, "600 K": 112, "900 K": 160}, "with_a_coefficient_of_at_least_100_microvolt_per_K": {"highest_power_factor_over_relaxation_time_1e10_W_per_m_K2_s": {"300 K": 4.3}, "doping_at_that_power_factor_per_cm3": {"300 K": 1e+20}, "seebeck_coefficient_at_that_power_factor_microvolt_per_K": {"300 K": 118}}, "gap_of_these_bands_eV": 2.91}, "structure": {"cell": {"a": 10.321, "b": 3.416, "c": 6.657, "beta": 116.09}, "sites": [["Bi", "4i", 0.2024, 0, 0.7278], ["Zn", "2a", 0, 0, 0], ["O", "4i", 0.1691, 0, 0.2997], ["O", "4i", 0.376, 0, 0.0575]], "relaxed_in": "r²SCAN", "starting_structure": "a calculated one from the Materials Project"}, "ground_state": {"method": "r²SCAN", "program": "dft", "energy_above_hull_meV_per_atom": 61, "magnetic_order": "none"}, "notes_on_the_results": {"notes": ["The bands are r²SCAN's, corrected by a fit to HSE06's own levels at 66 k-points. Near the edges the fit misses a point that is left out of it by about 6 meV, on average.", "The bands have a gap of 2.91 eV, against a gap of 2.14 eV in r²SCAN with spin–orbit coupling.", "Within 0.3 eV of their top, the valence bands have maxima at the zone-boundary point k = (1, 0, −0.5) (one valley) and at a point near k = (0.06, 0.24, 0.01) (2 valleys, 0.28 eV lower). Here k is in the reciprocal axes of the conventional cell. Valleys with a barrier of under 15 meV between them count as one.", "The highest power factor is sought among the dopings of 10¹⁷ to 10²¹ per cm³ that give the coefficient the carriers' own sign, and leave the Fermi level within 0.5 eV of the gap. At 300, 600 and 900 K it is still rising at one of those limits. At 300 K its coefficient is under 100 μV/K in size, so the carriers' own conduction of heat would leave a poor thermoelectric.", "The remaining notes are on the crystal's structure and ground state.", "The crystal's relaxation began in space group P-1 with 14 atoms in the primitive cell, and ended within 0.03 Å of the higher symmetry of space group C2/m.", "Another structure of this formula, one built by analogy with a form of ZnSb₂O₄, in space group P4_2/mbc, lies 12 meV per atom below the crystal."]}, "run_times": {"this_property": ["r²SCAN+SOC single point with band energies, 5 runs (7 atoms, 108 k-points): from 8 s (bands at 17 k-points) to 21 s (bands at 149 k-points) on 16 vCPUs (Intel Xeon), summing to 72 s.", "r²SCAN+SOC single point with band energies (7 atoms, 108 k-points, bands at 7 k-points): 22 s on 4 vCPUs (Intel Xeon).", "Gaussian-process model of a hybrid's correction to the bands, 3 runs: 1 to 2 s each on 4 vCPUs (AMD EPYC), summing to 5 s.", "HSE06+SOC single point with band energies, 2 runs (7 atoms, 54 k-points, light settings): 37 s (bands at 26 k-points) and 59 s (bands at 20 k-points) on 16 vCPUs (Intel Xeon).", "BoltzTraP2, band interpolation and Boltzmann transport (7 atoms, 5 bands, 331 irreducible k-points): 6 s on 4 vCPUs (AMD EPYC).", "BoltzTraP2, band interpolation and search for valleys (7 atoms, 5 bands, 331 irreducible k-points): 4 s on 4 vCPUs (AMD EPYC).", "Together these used 47 vCPU-minutes."]}}